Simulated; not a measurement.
{"material": "Bi(0001) on B-ended TaB₂(0001) (aluminium diboride structure)", "family": "metal films on borides", "design": {"metal": "Bi(0001)", "substrate": "TaB2(0001):B"}, "interface": "Bi(0001) on B-ended TaB₂(0001) (aluminium diboride structure)", "metal_structure": "α-arsenic", "model": "A clean film on a clean face, at 0 K. It is strained to a common cell with at least six of its atoms to a layer, and never to a smaller one or a multiple of that, even where the two lattices match, so it usually meets the face at many different sites. The work of adhesion is the work to part them, or twice the metal's surface energy if that is less. The contact angle follows from it by the Young–Dupré equation.", "method": "r²SCAN+rVV10 with PAW at 450 eV, in the DFT code. The learned potential PET-MAD searched for the face's reconstruction and the film's placing, and DFT relaxed the lowest that it found, with the ceramic's lower half held and the film's outer layers rigid. There is no dipole correction. Each material's crystal and surface energy, and an insulator's band edges, were calculated once beforehand, and aren't among this design's timed runs.", "check_against_measurements": {"summary": "The work of adhesion was compared with published wetting, mostly read at second hand (Samsonov 1973, Passerone 2006 and 2007, and others). Nearly all is of liquid drops, whose works were divided by 0.78, the median ratio of the liquids' measured tensions to the calculated surface energies. On 18 pairs, changes were 1.21 J/m² off, against 1.36 for predicting none. All 18 were calculated to wet fully, though 13 were measured at over 90°, perhaps on oxidised faces. Each value is then twice the metal's surface energy, whatever the substrate. With one disputed pair, Cu on TiB₂, the method is no better than predicting no change. The height is unchecked. Those pairs are all on TiB₂, ZrB₂ and HfB₂, so the other borides are unchecked, as are films of Sb, Bi and compounds.", "properties": {"work of adhesion": {"bar": "missed, with an error in a change of 1.21 J/m² where at most 0.45 was allowed, and 55% of signs right where 80% were needed", "least_change_taken_as_resolved": "1.3 J/m²"}}}, "warnings": ["There is no spin–orbit coupling, which weakens the bonds of metallic bismuth, and lowers the conduction edge of a compound of lead or bismuth."], "work_of_adhesion_J_per_m2": 0.62, "work_to_part_J_per_m2": 0.93, "work_to_part_before_sides_relax_J_per_m2": 0.95, "work_to_part_by_PET_MAD_J_per_m2": 0.21, "given_back_as_sides_relax_J_per_m2": {"film": 0.01, "ceramic": 0.01}, "contact_angle_degrees": 0, "metal_surface_energy_J_per_m2": 0.31, "ceramic_surface_energy_mean_of_both_faces_J_per_m2": 2.98, "first_layer_above_highest_ceramic_atom_angstrom": 2.53, "first_layer_to_nearest_ceramic_atom": {"Bi–B": {"least_angstrom": 2.65, "mean_angstrom": 2.7, "film_atoms": 7, "film_atoms_near_the_least": 7, "near_means_within_angstrom": 0.35}, "Bi–Ta": {"least_angstrom": 4.22, "mean_angstrom": 4.33, "film_atoms": 7, "film_atoms_near_the_least": 7, "near_means_within_angstrom": 0.35}}, "in_the_top_angstrom_of_a_cell_of_the_bare_face": "2 B", "area_angstrom2": 123.7, "film_principal_strains": [0.0573, -0.0553], "angle_as_laid_between_film_shortest_in_plane_bond_and_face_shortest_repeat_degrees": 9.8, "k_mesh": [3, 2, 1], "crystals": ["Bi is indexed in R-3m, with a = 4.521 Å, c = 12.034 Å, as DFT relaxed it. It started from the Crystallography Open Database's entry 9009658, which PET-MAD relaxed first."], "structure_relaxed_by_PET_MAD": {"cell_angstrom": [[6.173, 5.346, 0.0], [-7.716, 13.364, 0.0], [0.0, 0.0, 31.524]], "elements": ["B", "B", "B", "B", "B", "B", "B", "B", "B", "B", "B", "B", "B", "B", "B", "B", "B", "B", "B", "B", "B", "B", "B", "B", "B", "B", "B", "B", "B", "B", "Ta", "Ta", "Ta", "Ta", "Ta", "Ta", "Ta", "Ta", "Ta", "Ta", "Ta", "Ta", "Ta", "Ta", "Ta", "B", "B", "B", "B", "B", "B", "B", "B", "B", "B", "B", "B", "B", "B", "B", "B", "B", "B", "B", "B", "B", "B", "B", "B", "B", "B", "B", "B", "B", "B", "Ta", "Ta", "Ta", "Ta", "Ta", "Ta", "Ta", "Ta", "Ta", "Ta", "Ta", "Ta", "Ta", "Ta", "Ta", "B", "B", "B", "B", "B", "B", "B", "B", "B", "B", "B", "B", "B", "B", "B", "B", "B", "B", "B", "B", "B", "B", "B", "B", "B", "B", "B", "B", "B", "B", "Ta", "Ta", "Ta", "Ta", "Ta", "Ta", "Ta", "Ta", "Ta", "Ta", "Ta", "Ta", "Ta", "Ta", "Ta", "Bi", "Bi", "Bi", "Bi", "Bi", "Bi", "Bi", "Bi", "Bi", "Bi", "Bi", "Bi", "Bi", "Bi", "Bi", "Bi", "Bi", "Bi", "Bi", "Bi", "Bi", "Bi", "Bi", "Bi", "Bi", "Bi", "Bi", "Bi", "Bi", "Bi", "Bi", "Bi", "Bi", "Bi", "Bi", "Bi", "Bi", "Bi", "Bi", "Bi", "Bi", "Bi"], "positions_angstrom": [[-0.002, 14.25, 13.643], [-4.63, 11.592, 13.631], [-3.094, 14.244, 13.663], [1.546, 11.585, 13.666], [-3.061, 8.902, 13.638], [-1.551, 11.576, 13.647], [3.084, 8.912, 13.656], [-1.556, 6.225, 13.653], [0.0, 8.917, 13.635], [4.64, 6.228, 13.636], [-0.008, 3.56, 13.643], [1.55, 6.238, 13.641], [-1.548, 16.918, 13.632], [-6.177, 14.272, 13.645], [3.105, 3.558, 13.66], [-4.631, 9.8, 13.67], [-3.089, 12.457, 13.628], [-1.529, 15.154, 13.654], [-3.087, 7.131, 13.641], [-1.537, 9.802, 13.641], [-0.02, 12.48, 13.646], [-1.538, 4.457, 13.635], [0.015, 7.138, 13.674], [1.545, 9.784, 13.632], [-0.004, 1.786, 13.638], [1.528, 4.463, 13.666], [3.089, 7.108, 13.642], [-6.167, 12.472, 13.651], [-4.634, 15.141, 13.635], [4.636, 4.454, 13.637], [-6.169, 10.691, 11.992], [-4.635, 13.366, 11.99], [-3.084, 16.026, 11.996], [-4.633, 8.02, 12.005], [-3.096, 10.679, 12.0], [-1.557, 13.374, 11.998], [-3.093, 5.346, 11.994], [-1.532, 8.007, 12.001], [0.005, 10.7, 12.005], [-1.558, 2.673, 12.005], [-0.006, 5.359, 11.997], [1.548, 8.012, 11.99], [0.011, -0.005, 12.004], [1.543, 2.689, 12.002], [3.079, 5.331, 11.998], [-0.001, 14.255, 10.331], [-4.63, 11.582, 10.329], [-3.088, 14.255, 10.33], [1.541, 11.585, 10.335], [-3.086, 8.908, 10.332], [-1.545, 11.583, 10.334], [3.084, 8.91, 10.332], [-1.544, 6.237, 10.33], [-0.001, 8.912, 10.331], [4.629, 6.236, 10.335], [-0.002, 3.566, 10.333], [1.543, 6.236, 10.328], [-1.543, 16.928, 10.33], [-6.175, 14.259, 10.332], [3.086, 3.564, 10.332], [-4.629, 9.798, 10.332], [-3.087, 12.472, 10.33], [-1.544, 15.146, 10.33], [-3.087, 7.128, 10.333], [-1.543, 9.8, 10.332], [-0.002, 12.474, 10.333], [-1.545, 4.456, 10.332], [0.001, 7.129, 10.33], [1.542, 9.802, 10.331], [-0.001, 1.784, 10.334], [1.541, 4.455, 10.331], [3.087, 7.125, 10.33], [-6.172, 12.474, 10.33], [-4.631, 15.147, 10.33], [4.63, 4.454, 10.332], [-6.172, 10.691, 8.665], [-4.629, 13.364, 8.665], [-3.086, 16.037, 8.665], [-4.629, 8.018, 8.665], [-3.086, 10.691, 8.665], [-1.543, 13.364, 8.665], [-3.086, 5.346, 8.665], [-1.543, 8.018, 8.665], [0.0, 10.691, 8.665], [-1.543, 2.673, 8.665], [0.0, 5.346, 8.665], [1.543, 8.018, 8.665], [0.0, 0.0, 8.665], [1.543, 2.673, 8.665], [3.086, 5.346, 8.665], [-0.001, 14.254, 7.003], [-4.63, 11.582, 7.003], [-3.087, 14.254, 7.003], [1.542, 11.582, 7.003], [-3.087, 8.909, 7.003], [-1.544, 11.582, 7.003], [3.085, 8.909, 7.003], [-1.544, 6.236, 7.003], [-0.001, 8.909, 7.003], [4.628, 6.236, 7.003], [-0.001, 3.563, 7.003], [1.542, 6.236, 7.003], [-1.544, 16.927, 7.003], [-6.174, 14.254, 7.003], [3.085, 3.563, 7.003], [-4.629, 9.801, 7.002], [-3.086, 12.474, 7.002], [-1.542, 15.146, 7.002], [-3.086, 7.128, 7.002], [-1.542, 9.801, 7.002], [0.001, 12.474, 7.002], [-1.542, 4.455, 7.002], [0.001, 7.128, 7.002], [1.544, 9.801, 7.002], [0.001, 1.782, 7.002], [1.544, 4.455, 7.002], [3.087, 7.128, 7.002], [-6.172, 12.474, 7.002], [-4.629, 15.146, 7.002], [4.63, 4.455, 7.002], [-0.0, 16.036, 5.5], [-4.63, 13.364, 5.5], [-3.086, 16.036, 5.5], [1.543, 13.364, 5.5], [-3.086, 10.691, 5.5], [-1.543, 13.364, 5.5], [3.086, 10.691, 5.5], [-1.543, 8.018, 5.5], [-0.0, 10.691, 5.5], [4.629, 8.018, 5.5], [-0.0, 5.345, 5.5], [1.543, 8.018, 5.5], [6.172, 5.345, 5.5], [1.543, 2.673, 5.5], [3.086, 5.345, 5.5], [2.2, 15.331, 16.283], [0.729, 11.187, 16.219], [5.362, 12.239, 16.236], [-0.768, 18.389, 16.266], [3.792, 19.563, 16.274], [-3.962, 21.46, 16.245], [0.718, 22.575, 16.248], [1.716, 17.86, 17.94], [0.215, 13.657, 17.93], [4.818, 14.77, 17.829], [-1.366, 20.913, 17.892], [-2.866, 16.721, 17.892], [3.232, 10.594, 17.89], [0.214, 25.095, 17.878], [4.369, 17.644, 20.4], [2.826, 13.444, 20.4], [1.283, 9.244, 20.4], [1.283, 20.699, 20.4], [-0.26, 16.499, 20.4], [-1.803, 23.753, 20.4], [-3.347, 19.553, 20.4], [2.312, 15.862, 22.013], [0.768, 11.662, 22.013], [5.398, 12.808, 22.013], [-0.775, 18.917, 22.013], [3.855, 20.062, 22.013], [-3.861, 21.971, 22.013], [0.768, 23.117, 22.013], [1.797, 18.28, 24.412], [0.254, 14.08, 24.412], [4.883, 15.226, 24.412], [-1.289, 21.335, 24.412], [-2.832, 17.135, 24.412], [3.34, 11.026, 24.412], [0.254, 25.535, 24.412], [4.369, 17.644, 26.024], [2.826, 13.444, 26.024], [1.283, 9.244, 26.024], [1.283, 20.699, 26.024], [-0.26, 16.499, 26.024], [-1.803, 23.753, 26.024], [-3.347, 19.553, 26.024]]}, "structure_relaxed_by_DFT": {"cell_angstrom": [[6.173, 5.346, 0.0], [-7.716, 13.364, 0.0], [0.0, 0.0, 31.524]], "elements": ["B", "B", "B", "B", "B", "B", "B", "B", "B", "B", "B", "B", "B", "B", "B", "B", "B", "B", "B", "B", "B", "B", "B", "B", "B", "B", "B", "B", "B", "B", "Ta", "Ta", "Ta", "Ta", "Ta", "Ta", "Ta", "Ta", "Ta", "Ta", "Ta", "Ta", "Ta", "Ta", "Ta", "B", "B", "B", "B", "B", "B", "B", "B", "B", "B", "B", "B", "B", "B", "B", "B", "B", "B", "B", "B", "B", "B", "B", "B", "B", "B", "B", "B", "B", "B", "Ta", "Ta", "Ta", "Ta", "Ta", "Ta", "Ta", "Ta", "Ta", "Ta", "Ta", "Ta", "Ta", "Ta", "Ta", "B", "B", "B", "B", "B", "B", "B", "B", "B", "B", "B", "B", "B", "B", "B", "B", "B", "B", "B", "B", "B", "B", "B", "B", "B", "B", "B", "B", "B", "B", "Ta", "Ta", "Ta", "Ta", "Ta", "Ta", "Ta", "Ta", "Ta", "Ta", "Ta", "Ta", "Ta", "Ta", "Ta", "Bi", "Bi", "Bi", "Bi", "Bi", "Bi", "Bi", "Bi", "Bi", "Bi", "Bi", "Bi", "Bi", "Bi", "Bi", "Bi", "Bi", "Bi", "Bi", "Bi", "Bi", "Bi", "Bi", "Bi", "Bi", "Bi", "Bi", "Bi", "Bi", "Bi", "Bi", "Bi", "Bi", "Bi", "Bi", "Bi", "Bi", "Bi", "Bi", "Bi", "Bi", "Bi"], "positions_angstrom": [[-0.003, 14.253, 13.595], [-4.626, 11.588, 13.59], [-3.097, 14.252, 13.609], [1.55, 11.587, 13.613], [-3.072, 8.906, 13.596], [-1.546, 11.579, 13.618], [3.084, 8.913, 13.611], [-1.551, 6.233, 13.599], [-0.004, 8.92, 13.603], [4.635, 6.233, 13.614], [-0.007, 3.559, 13.615], [1.547, 6.241, 13.587], [-1.545, 16.93, 13.597], [-6.176, 14.264, 13.609], [3.101, 3.564, 13.604], [-4.633, 9.801, 13.611], [-3.084, 12.464, 13.593], [-1.532, 15.152, 13.617], [-3.083, 7.135, 13.601], [-1.542, 9.805, 13.607], [-0.01, 12.477, 13.609], [-1.534, 4.452, 13.602], [0.007, 7.137, 13.614], [1.536, 9.797, 13.593], [-0.006, 1.783, 13.607], [1.534, 4.463, 13.623], [3.085, 7.118, 13.597], [-6.172, 12.47, 13.599], [-4.636, 15.146, 13.59], [4.637, 4.463, 13.606], [-6.169, 10.689, 11.946], [-4.632, 13.369, 11.952], [-3.086, 16.033, 11.961], [-4.625, 8.02, 11.961], [-3.092, 10.688, 11.954], [-1.549, 13.368, 11.956], [-3.087, 5.347, 11.957], [-1.54, 8.012, 11.956], [0.007, 10.698, 11.954], [-1.55, 2.674, 11.955], [-0.0, 5.349, 11.956], [1.544, 8.019, 11.949], [0.004, -0.001, 11.95], [1.55, 2.682, 11.964], [3.086, 5.341, 11.953], [0.0, 14.255, 10.321], [-4.628, 11.582, 10.319], [-3.087, 14.255, 10.32], [1.545, 11.585, 10.322], [-3.084, 8.909, 10.323], [-1.543, 11.583, 10.325], [3.086, 8.91, 10.321], [-1.542, 6.236, 10.32], [0.003, 8.911, 10.321], [4.631, 6.237, 10.324], [0.0, 3.566, 10.325], [1.545, 6.236, 10.319], [-1.541, 16.928, 10.321], [-6.17, 14.259, 10.322], [3.088, 3.564, 10.322], [-4.629, 9.797, 10.32], [-3.089, 12.471, 10.32], [-1.545, 15.146, 10.321], [-3.086, 7.126, 10.323], [-1.543, 9.8, 10.325], [-0.002, 12.474, 10.324], [-1.544, 4.454, 10.322], [-0.0, 7.128, 10.32], [1.543, 9.801, 10.319], [-0.001, 1.784, 10.326], [1.542, 4.454, 10.323], [3.086, 7.124, 10.32], [-6.172, 12.474, 10.318], [-4.63, 15.147, 10.321], [4.63, 4.453, 10.324], [-6.172, 10.691, 8.665], [-4.629, 13.364, 8.665], [-3.086, 16.037, 8.665], [-4.629, 8.018, 8.665], [-3.086, 10.691, 8.665], [-1.543, 13.364, 8.665], [-3.086, 5.346, 8.665], [-1.543, 8.018, 8.665], [0.0, 10.691, 8.665], [-1.543, 2.673, 8.665], [0.0, 5.346, 8.665], [1.543, 8.018, 8.665], [0.0, 0.0, 8.665], [1.543, 2.673, 8.665], [3.086, 5.346, 8.665], [-0.001, 14.254, 7.003], [-4.63, 11.582, 7.003], [-3.087, 14.254, 7.003], [1.542, 11.582, 7.003], [-3.087, 8.909, 7.003], [-1.544, 11.582, 7.003], [3.085, 8.909, 7.003], [-1.544, 6.236, 7.003], [-0.001, 8.909, 7.003], [4.628, 6.236, 7.003], [-0.001, 3.563, 7.003], [1.542, 6.236, 7.003], [-1.544, 16.927, 7.003], [-6.174, 14.254, 7.003], [3.085, 3.563, 7.003], [-4.629, 9.801, 7.002], [-3.086, 12.474, 7.002], [-1.542, 15.146, 7.002], [-3.086, 7.128, 7.002], [-1.542, 9.801, 7.002], [0.001, 12.474, 7.002], [-1.542, 4.455, 7.002], [0.001, 7.128, 7.002], [1.544, 9.801, 7.002], [0.001, 1.782, 7.002], [1.544, 4.455, 7.002], [3.087, 7.128, 7.002], [-6.172, 12.474, 7.002], [-4.629, 15.146, 7.002], [4.63, 4.455, 7.002], [-0.0, 16.036, 5.5], [-4.63, 13.364, 5.5], [-3.086, 16.036, 5.5], [1.543, 13.364, 5.5], [-3.086, 10.691, 5.5], [-1.543, 13.364, 5.5], [3.086, 10.691, 5.5], [-1.543, 8.018, 5.5], [-0.0, 10.691, 5.5], [4.629, 8.018, 5.5], [-0.0, 5.345, 5.5], [1.543, 8.018, 5.5], [6.172, 5.345, 5.5], [1.543, 2.673, 5.5], [3.086, 5.345, 5.5], [2.229, 15.478, 16.197], [0.682, 11.237, 16.125], [5.327, 12.376, 16.179], [-0.893, 18.542, 16.12], [3.814, 19.588, 16.157], [-3.942, 21.541, 16.117], [0.685, 22.623, 16.18], [1.596, 18.019, 17.789], [0.263, 13.753, 17.798], [4.78, 14.894, 17.848], [-1.412, 21.032, 17.853], [-2.872, 16.752, 17.769], [3.213, 10.673, 17.758], [0.189, 25.192, 17.747], [4.381, 17.589, 20.218], [2.838, 13.389, 20.218], [1.295, 9.189, 20.218], [1.295, 20.644, 20.218], [-0.248, 16.443, 20.218], [-1.791, 23.698, 20.218], [-3.334, 19.498, 20.218], [2.324, 15.807, 21.83], [0.781, 11.607, 21.83], [5.41, 12.752, 21.83], [-0.762, 18.862, 21.83], [3.867, 20.007, 21.83], [-3.849, 21.916, 21.83], [0.781, 23.062, 21.83], [1.809, 18.225, 24.229], [0.266, 14.025, 24.229], [4.896, 15.171, 24.229], [-1.277, 21.28, 24.229], [-2.82, 17.08, 24.229], [3.352, 10.971, 24.229], [0.266, 25.48, 24.229], [4.381, 17.589, 25.842], [2.838, 13.389, 25.842], [1.295, 9.189, 25.842], [1.295, 20.644, 25.842], [-0.248, 16.443, 25.842], [-1.791, 23.698, 25.842], [-3.334, 19.498, 25.842]]}, "work_of_adhesion_is_capped": "The calculated work to part is larger than the metal's own work of cohesion, so the work of adhesion is the latter. The work to part is the interface's, and a margin of under about 0.1 J/m² doesn't settle which would break first.", "run_times": ["search of a film's placings with PET-MAD (177 atoms): 97 s on 16 vCPUs (AMD EPYC).", "r²SCAN+rVV10 relaxation of a slab, 5 runs (42 to 177 atoms): 35 to 601 s each on 16 vCPUs (AMD EPYC, Intel Xeon)."]}